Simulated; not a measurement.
{"formula": "AgCu2AsS4", "space_group": "I-42m", "property": "electric field gradients and quadrupole couplings", "method": {"name": "r²SCAN", "program": "dft", "known_error": "In our tests on 74 crystals, 83 quadrupole couplings of various elements lay typically 10% from the measured ones, and within 25% four times in five, though small ones can be far off."}, "notes": ["The gradients are for atoms at rest. Vzz is the tensor's principal value of largest size. A coupling is the size of eQVzz/h, for the isotope's tabulated quadrupole moment Q (Stone, IAEA, INDC(NDS)-0833, 2021).", "The remaining notes are on the crystal's structure and ground state.", "r²SCAN puts Cu's and Ag's filled d levels too high, so such a compound's gap is typically 0.6 to 1.1 eV too narrow, and can close."], "values": {"sites": {"Ag": {"Vzz_1e21_V_per_m2": 7.14, "asymmetry": 0.0}, "Cu": {"Vzz_1e21_V_per_m2": -0.6, "asymmetry": 0.0, "Vzz_axis": "along c", "isotope": "63Cu", "quadrupole_coupling_size_MHz": 3.18, "highest_NQR_line_MHz": 1.59}, "As": {"Vzz_1e21_V_per_m2": 0.28, "asymmetry": 0.0, "isotope": "75As", "quadrupole_coupling_size_MHz": 2.13, "highest_NQR_line_MHz": 1.06}, "S": {"Vzz_1e21_V_per_m2": 19.1, "asymmetry": 0.13, "isotope": "33S", "quadrupole_coupling_size_MHz": 32.0, "highest_NQR_line_MHz": 16.0}}}, "structure": {"cell": {"a": 5.53, "c": 10.172}, "sites": [["Ag", "2a", 0, 0, 0], ["Cu", "4d", 0, 0.5, 0.25], ["As", "2b", 0, 0, 0.5], ["S", "8i", 0.2265, 0.2265, 0.3661]], "relaxed_in": "r²SCAN", "starting_structure": "a calculated one from the Alexandria database"}, "ground_state": {"method": "r²SCAN", "program": "dft", "energy_above_hull_meV_per_atom": 21, "magnetic_order": "none"}, "notes_on_the_results": {"notes": ["By Löwdin's projections, Cu's d orbitals hold 9.76 electrons, and dxy + dx²−y² − (dxz + dyz)/2 − dz² is −0.04, with z along the axis of Vzz. These counts move charge from anions to cations, so they compare only between sites with like neighbours, and to about 0.03 electron. A positive imbalance makes Vzz more positive, but uneven p orbitals, which aren't counted, often outweigh it."]}, "run_times": {"this_property": ["r²SCAN single point with electric field gradients (8 atoms, 245 k-points): 10 s on 4 vCPUs (AMD EPYC).", "r²SCAN single point (8 atoms, 245 k-points): 16 s on 4 vCPUs (AMD EPYC).", "Together these used 1.7 vCPU-minutes."]}}